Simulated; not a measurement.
{"formula": "SrCa2Te3", "space_group": "Immm", "property": "point defect", "of": {"defect": "Li on Ca's site"}, "method": {"name": "r²SCAN+rVV10 supercell at one k-point, searched from several starting structures in PBEsol, corrected for its size, and set against HSE06's band edges", "program": "VASP 6.6.1, with our DFT code for the band edges and the permittivity, and pydefect 0.10.1 for the correction", "known_error": "Twenty-four acceptors' levels were 0.26 eV from measured ones on average, and mostly too deep, and localised holes were up to 0.8 eV too deep; formation energies were 0.5 eV off for Schottky and Frenkel pairs, nearly all in halides, and a like calculation of neutral oxygen vacancies was 0.8 eV off."}, "notes": ["Charges from +3 to −1 were calculated, in a supercell of 48 atoms whose images lie 11.2 Å apart. There, at one mean-value k-point, away from Γ, VASP relaxed 16 defect structures with PBEsol, and then, with r²SCAN+rVV10, the best at each charge that the defect held. A relaxation stops, often at its first step in the second functional, once it is predicted to gain under 4 meV more in the first or 8 meV in the second, and that gain is counted. One that runs out of steps may have up to 50 meV left. The size correction (after Kumagai and Oba) uses a static permittivity of 11.0 to 11.6 by axis.", "Only the nearest neighbours are listed, so longer bonds may be left out.", "The remaining notes are on the crystal's structure and ground state.", "The gap in r²SCAN+rVV10 is typically 20 to 30% too narrow, by our tests.", "With spin–orbit coupling a gap in r²SCAN+rVV10 is usually too narrow, so it needn't be nearer the real one than the gap without."], "caution": "Some of these results are doubtful; see the notes after them.", "structure": {"cell": {"a": 4.561, "b": 6.472, "c": 13.688}, "sites": [["Sr", "2a", 0, 0, 0], ["Ca", "4i", 0, 0, 0.3345], ["Te", "2d", 0.5, 0, 0.5], ["Te", "4j", 0.5, 0, 0.1738]], "relaxed_in": "r²SCAN+rVV10", "starting_structure": "a calculated one from the Alexandria database"}, "values": {"host_band_gap_eV": 2.33, "stable_charges": [0, -1], "further_charges_may_be_stable": true, "transition_levels": [{"charges": "0/-1", "above_valence_band_eV": 0.19, "below_conduction_band_eV": 2.13}], "formation_energy_with_fermi_level_at_valence_band_top_eV": {"+1": 1.72, "0": 1.04, "-1": 1.24}, "formation_energy_with_fermi_level_in_mid_gap_eV": 0.07, "growth_for_these_energies": {"favours_the_defect": "most", "chemical_potentials_from_elements_at_0_K_eV": {"Li": -1.77, "Ca": -3.85}, "in_equilibrium_with": ["the phases into which the crystal would decompose, in its place", "elemental Te", "solid CaTe from the Materials Project", "solid Li₂Te from the Materials Project"]}, "unpaired_electrons": {"0": 1, "-1": 0}}, "ground_state": {"method": "r²SCAN+rVV10", "program": "our DFT code", "energy_above_hull_meV_per_atom": 11, "magnetic_order": "none"}, "notes_on_the_results": {"notes": ["Aligned by the mean electrostatic potential, HSE06's valence-band top lies 0.24 eV below r²SCAN+rVV10's, and its conduction-band bottom 0.16 eV above r²SCAN+rVV10's, whose gap is 1.92 eV with the supercell's settings. These values leave out spin–orbit coupling, which narrows the ground state's gap by 0.27 eV. Unless it is said below, a deep level stays put while those edges move, so its depth changes by that edge's shift.", "At the level (0/−1) the hole is localised on a single Te (one with 3 Ca, 1 Li and 2 Sr neighbours). Its energy is taken from the orbital that it empties, in the distorted cell with that orbital filled, since r²SCAN would spread it out, and moves with the valence-band top from r²SCAN to HSE06. In our tests holes that spread this far over their neighbours came out 0.2 to 0.3 eV too deep in a cell of the usual size. So this acceptor may really be shallow. It isn't known whether the defect can turn positive, since no starting structure put a second hole into the first one's distortion.", "At a charge of −1, it has 6 Te at 3.05 to 3.44 Å, where Ca had 6 Te at 3.17 to 3.24 Å. At a charge of 0 the defect has the localised hole. 29% of its orbital is on one Te, with 26% in all on four more Te, up to 4.4 Å away. The first Te's bond to Li, of 3.12 Å, lengthens by 0.43 Å, its 3 bonds to Ca, of 3.14 to 3.21 Å, lengthen by between 0.01 and 0.09 Å, and its 2 bonds to Sr, of 3.27 Å, lengthen by 0.04 Å.", "At a charge of +1 it or the atoms near it can rearrange, but the best such structure that was found misses being stable by 0.68 eV where it comes nearest: it has 6 Te at 2.87 to 3.45 Å, where Ca had 6 Te at 3.17 to 3.24 Å, and lies 0.6 Å off the site, and 2 Te atoms have moved 0.8 to 0.9 Å towards the defect's site, and two Te have formed a bond of 2.90 Å.", "These energies put the crystal 11 meV per atom above its competing phases of other formulas, which is within the functional's error, so it is taken as level with them, which narrows the chemical potentials' range or fixes them.", "The following capture's numbers are only for information, and aren't settled, since the carrier is loosely trapped, and in GaN such a one's emission came out 0.8 eV too low. At a charge of 0 the defect can capture an electron from the conduction-band bottom, which frees 2.13 eV. The atoms then move, by 1.9 amu^½ Å in mass-weighted distance, and give 0.22 eV to phonons, so the emission peaks at 1.92 eV. Of that relaxation, 0.14 eV is the correction for the cell's size, mostly for the ions' polarisation beyond it. The motion and its forces are only those within the cell. By the forces that set off that motion, the phonons' mean energy is 20 meV, and so the Huang–Rhys factor is 11. That makes the band 0.16 eV wide at half its height in the cold, and 0.26 eV at 300 K. The two states' parabolas cross 4.2 eV up, which is the classical barrier to capture without light. Any error in HSE06's gap passes into these energies.", "With the Fermi level less than 1.09 eV below the conduction-band bottom its energy is below zero, so it would form until it had pushed the Fermi level back."]}, "run_times": {"this_property": ["Our DFT code, r²SCAN single point, 2 runs (6 atoms): 6 s (48 k-points) and 11 s (192 k-points) on 4 vCPUs (AMD EPYC).", "Our DFT code, r²SCAN single point with band energies, 3 runs (6 atoms, 48 k-points): from 11 s (bands at 18 k-points) to 15 s (bands at 38 k-points) on 4 vCPUs (AMD EPYC), summing to 39 s.", "Our DFT code, HSE06 single point with band energies (6 atoms, 48 k-points, bands at 2 k-points): 47 s on 16 vCPUs (Intel Xeon).", "Our DFT code, r²SCAN single point with band energies (6 atoms, 135 k-points, bands at 4 k-points): 7 s on 4 vCPUs (Intel Xeon).", "Our DFT code, r²SCAN DFPT Γ-point phonons, permittivity and Born charges with their ground state (6 atoms, 72 k-points, further k-points of its own for the field's response): 32 s on 16 vCPUs (Intel Xeon).", "pydefect, finite-size charge corrections, 26 runs: 1 to 4 s each on 4 vCPUs (AMD EPYC), summing to 71 s.", "Its runs, timed or not, include those on the perfect crystal, and any on an element, but not those behind its hull of competing phases."]}}